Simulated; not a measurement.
{"formula": "Mn2TaSe6", "space_group": "C2/m", "property": "one free layer's structure and bands, and the energy to peel it off the crystal", "method": {"name": "r²SCAN+rVV10", "program": "dft", "known_error": "Layers with moments or a Hubbard U are all but untested against measurement, and in our tests of r²SCAN+rVV10 on others its exfoliation energies lay within the wide scatter of measurements for three crystals and 35% under the one measurement for a fourth, and of gapless layers only graphene has been compared, whose work function it put 0.3 eV too low."}, "notes": ["The layer's values leave out spin–orbit coupling.", "The free layer keeps the order of spins that it has within the crystal, and no other was tried.", "r²SCAN can give a metal moments that the real one lacks, so the layer's may be false, and so may the bands that it has with them.", "The shortest contact between the crystal's layers is Se–Se.", "The layer was relaxed with about 14 Å of vacuum between its images, keeping its symmetry, and wasn't tested for distortions or unstable vibrations. Its cell is converged to about 0.3% by its stress, with any steps made between relaxations in fixed cells.", "The space group and the ground state are the bulk crystal's, as are the sizes of the errors in the later notes, though their warnings about the method hold for the layer too.", "The remaining notes are on the crystal's structure and ground state.", "Without a U, r²SCAN+rVV10 can turn an insulating sulfide or selenide with moments into a metal, as r²SCAN did GaV₄S₈ in our tests, though most such metals had no gap in HSE06 either.", "r²SCAN+rVV10 can give a metal moments that are too large, or that the real one lacks, and can choose the wrong order."], "caution": "Some of these results are doubtful; see the notes after them.", "structure": {"free_layer": {"layer_group_in_its_standard_setting": "c2/m11", "cell": {"a": 3.561, "b": 9.415, "gamma": 100.9}, "columns": ["element", "x", "y", "height_Å", "moment_within_its_sphere_μB"], "atoms": [["Mn", 0.3326, 0.6651, -0.002, 3.43], ["Mn", 0.6674, 0.3349, 0.002, 3.43], ["Ta", 0.0, 0.0, 0.0, 0.23], ["Se", 0.5589, 0.1178, -1.536, -0.04], ["Se", 0.8878, 0.7756, -1.488, -0.08], ["Se", 0.2238, 0.4475, -1.408, -0.16], ["Se", 0.7762, 0.5525, 1.408, -0.16], ["Se", 0.1122, 0.2244, 1.488, -0.08], ["Se", 0.4411, 0.8822, 1.536, -0.04]], "relaxed_in": "r²SCAN+rVV10"}, "bulk_crystal": {"cell": {"a": 13.435, "b": 3.567, "c": 8.583, "beta": 106.46}, "sites": [["Mn", "4i", 0.3328, 0, 0.6665], ["Ta", "2a", 0, 0, 0], ["Se", "4i", 0.0288, 0, 0.3069], ["Se", "4i", 0.3029, 0, 0.3679], ["Se", "4i", 0.3567, 0, 0.9718]], "relaxed_in": "r²SCAN+rVV10", "starting_structure": "a calculated one, made by putting other elements into a structure from the Materials Project or the Crystallography Open Database and relaxing it with the learned potential PET-OMat"}}, "values": {"exfoliation_energy_meV_per_Å2": 22.2, "exfoliation_energy_meV_per_atom": 82, "layer_band_gap_eV": 0.0, "layer_states_at_fermi_level_per_eV_per_atom": 0.29, "layer_band_overlap_eV": 0.52, "layer_work_function_eV": 5.17, "layer_magnetic_order": "ferromagnetic", "layer_net_moment_μB_per_formula_unit": 6.87, "layer_thickness_between_outermost_nuclei_Å": 3.07, "layer_strain_when_freed_percent": {"least": -0.4, "greatest": -0.2}, "layer_spacing_in_the_crystal_Å": 5.96, "shortest_contact_between_layers_Å": 3.52}, "ground_state": {"method": "r²SCAN+rVV10", "program": "dft", "energy_above_hull_meV_per_atom": 25, "magnetic_order": "ferromagnetic"}, "notes_on_the_results": {"notes": ["The layer's bands overlap only slightly, and the method makes gaps too narrow, so the real layer may have one."]}, "run_times": {"this_property": ["r²SCAN+rVV10 single point, 10 runs (9 atoms, spin-polarised): from 24 s (96 k-points, cell with vacuum) to 94 s (1,056 k-points) on 16 vCPUs (AMD EPYC), summing to 9.8 min.", "r²SCAN+rVV10 relaxation in a fixed cell, 4 runs (9 atoms, 96 k-points, spin-polarised, cell with vacuum): from 29 s (4 steps) to 36 s (5 steps) on 16 vCPUs (AMD EPYC), summing to 2.1 min.", "r²SCAN+rVV10 single point with band energies, 3 runs (9 atoms, 96 k-points, spin-polarised, cell with vacuum): from 29 s (bands at 25 k-points) to 82 s (bands at 114 k-points) on 16 vCPUs (AMD EPYC), summing to 2.4 min.", "Together these used 3.8 vCPU-hours."]}}